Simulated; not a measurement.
{"formula": "C6H10N8O12Sr", "space_group": "C2/c", "property": "band gap under pressure", "method": {"name": "r²SCAN+rVV10, from cells of slightly less and more volume with the shape and atoms relaxed, at 0 K", "program": "dft", "known_error": "In our tests of r²SCAN on nine mostly stiff crystals without moments, the gap's dE/d ln V was on average 1.0 eV from the measured one and its dE/dP 7 meV per GPa, though a soft crystal's error per GPa can be many times that."}, "notes": ["Its molecules, chains or layers are only weakly bound to one another, so the modulus, and any slope per GPa, is rough.", "The remaining notes are on the crystal's structure and ground state.", "The gap in r²SCAN+rVV10 is typically 20 to 30% too narrow, by our tests."], "structure": {"cell": {"a": 16.761, "b": 6.14, "c": 14.972, "beta": 111.25}, "sites": [["Sr", "4e", 0, 0.1648, 0.25], ["C", "8f", 0.2034, 0.0231, 0.4473], ["C", "8f", 0.2034, 0.4345, 0.105], ["C", "8f", 0.22, 0.0356, 0.8166], ["O", "8f", 0.0385, 0.1692, 0.6635], ["O", "8f", 0.0652, 0.3303, 0.0297], ["O", "8f", 0.0805, 0.4773, 0.8387], ["O", "8f", 0.0868, 0.1356, 0.4791], ["O", "8f", 0.1174, 0.3382, 0.1856], ["O", "8f", 0.2033, 0.0544, 0.5985], ["N", "8f", 0.1234, 0.3647, 0.1058], ["N", "8f", 0.1602, 0.0225, 0.3518], ["N", "8f", 0.1619, 0.074, 0.5121], ["N", "8f", 0.2142, 0.4709, 0.0216], ["H", "8f", -0.0067, 0.2799, 0.6506], ["H", "8f", 0.047, 0.1507, 0.6033], ["H", "8f", 0.1038, 0.4096, 0.795], ["H", "8f", 0.1277, 0.4786, 0.9016], ["H", "8f", 0.207, 0.0558, 0.7412]], "relaxed_in": "r²SCAN+rVV10", "starting_structure": "a measured one from the Crystallography Open Database"}, "values": {"gap_slope_with_pressure_meV_per_GPa": -91.8, "gap_slope_with_log_volume_eV": 2.49, "least_direct_gap_slope_with_log_volume_eV": 2.49, "hydrostatic_bulk_modulus_GPa": 27.1}, "ground_state": {"method": "r²SCAN+rVV10", "program": "dft", "energy_above_hull_meV_per_atom": 471, "band_gap_eV": 2.23, "magnetic_order": "none"}, "notes_on_the_results": {"notes": ["With 2% less and more volume (steps of 0.02 in ln V), and the shape and atoms relaxed, the pressure changes by +0.58 and −0.50 GPa, which is a bulk modulus of 27.1 GPa. Each 1% of volume changes a by 0.10%, b by 0.66% and c by 0.24%, and the angles too.", "The r²SCAN+rVV10 gap changes by −51 meV when squeezed and by +48 meV when stretched, so dE/d ln V is 2.49 eV and dE/dP is −91.8 meV per GPa.", "The least direct gap changes by −50 meV when squeezed and by +49 meV when stretched, so its dE/d ln V is 2.49 eV and its dE/dP is −91.9 meV per GPa.", "The remaining notes are on the crystal's structure and ground state.", "Its volume ends 6% smaller than in the measured structure from which it began. The calculation leaves out thermal and zero-point expansion."]}, "run_times": {"this_property": ["r²SCAN+rVV10 relaxation in a fixed cell, 7 runs (74 atoms, 72 k-points): from 36 s (1 step) to 2.4 min (10 steps) on 16 vCPUs, summing to 9.8 min.", "r²SCAN+rVV10 single point with band energies, 3 runs (74 atoms, 25 k-points): from 19 s (bands at 26 k-points) to 27 s (bands at 27 k-points) on 16 vCPUs (AMD EPYC), summing to 67 s.", "Together these used 2.9 vCPU-hours."]}}